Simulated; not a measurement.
{"formula": "Y4AlSeS2", "space_group": "P2/m", "property": "plasma frequency and Fermi velocity", "method": {"name": "r²SCAN", "program": "The DFT code and BoltzTraP2 26.3.1", "known_error": "In our tests on 28 metals, its plasma frequencies missed the measured ones by 13% in the median and were mostly too high, most of all in the magnets Fe and FeSn, at 1.7 and 2.6 times the measured."}, "notes": ["BoltzTraP2 interpolated the bands from 2242 irreducible k-points. The sums over the Fermi surface are at 300 K, without spin–orbit coupling. The plasma frequency is Drude's, unscreened. All electrons are taken to have one mean free path λ, which isn't calculated. Correlations that make electrons heavier are left out."], "values": {"plasma_frequency_eV": 3.41, "rms_fermi_velocity_1e5_m_per_s": 5.25, "resistivity_times_mean_free_path_1e-16_ohm_m2": 23.9, "lowest_plasma_frequency_eV": 2.93, "highest_plasma_frequency_eV": 3.92, "resistivity_times_mean_free_path_along_best_axis_1e-16_ohm_m2": 19.6, "resistivity_times_mean_free_path_along_worst_axis_1e-16_ohm_m2": 28.9}, "structure": {"cell": {"a": 7.079, "b": 3.921, "c": 7.111, "beta": 108.5}, "sites": [["Y", "2m", 0.2592, 0, 0.7601], ["Y", "2n", 0.261, 0.5, 0.2553], ["Al", "1a", 0, 0, 0], ["Se", "1f", 0, 0.5, 0.5], ["S", "1e", 0.5, 0.5, 0], ["S", "1g", 0.5, 0, 0.5]], "relaxed_in": "r²SCAN", "starting_structure": "a calculated one from the Alexandria database"}, "ground_state": {"method": "r²SCAN", "program": "dft", "energy_above_hull_meV_per_atom": 74, "magnetic_order": "none"}, "notes_on_the_results": {"notes": ["The plasma frequency is 3.92 eV at 4° from [10−1], 3.30 at 4° from [101] and 2.93 along b, with a root mean square of 3.41. On their own k-mesh, these sums have 0.38 states per eV and atom at the Fermi level.", "The resistivity times λ is 19.6 × 10⁻¹⁶ Ω m² at 5° from [10−1], 25.2 at 4° from [101] and 28.9 along b, with a harmonic mean of 23.9."]}, "run_times": {"this_property": ["r²SCAN single point with band energies, 7 runs (8 atoms, 240 k-points): from 9 s (bands at 113 k-points) to 25 s (bands at 2,242 k-points) on 16 vCPUs (AMD EPYC), summing to 1.8 min.", "BoltzTraP2, band interpolation and Boltzmann transport, 4 runs (8 atoms): from 3 s (4 bands, 113 irreducible k-points) to 29 s (5 bands, 2,242 irreducible k-points) on 4 vCPUs (AMD EPYC), summing to 40 s.", "Together these used 31 vCPU-minutes."]}}